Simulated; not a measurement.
{"formula": "Ti4Pd2Zn5", "space_group": "P2/m", "property": "magnetic ground state among collinear orders", "method": {"name": "r²SCAN", "program": "dft", "known_error": "On metals with no moment on V to Ni or in an f shell in our tests, it told rightly whether a magnet has a net moment or is an antiferromagnet in 4 of 7, gave moments to 7 of 18 that have no magnetic order, and made weak magnets' moments several times too large. Its competing phases and elements may have used any of our builds. Put on one zero, their energies agreed within 0.13 meV per atom in nine of ten, but about one magnetic run in fifty ended in another state."}, "notes": ["The moments are spins alone, and a site's is that within a sphere whose radius is about 0.4 of its atom's shortest bond.", "A label such as Ti1 counts that element's sites, in the structure's order.", "The polarisation is averaged over about 0.1 eV.", "r²SCAN can give a metal moments that are too large, or that the real one lacks, and can choose the wrong order."], "caution": "Some of these results are doubtful; see the notes after them.", "values": {"magnetic_order": "ferrimagnetic", "kind_of_order_is_decided_in_this_method": true, "net_moment_μB_per_formula_unit": 0.18, "magnetisation_T": 0.012, "site_moments_μB": {"Ti1": -0.76, "Ti2": 0.8}, "spin_polarisation_at_fermi_level_percent": 6, "list_of_orders": [{"order": "the ground state's order (spins opposed in none of the Ti1–Ti1 pairs at 2.77 Å, none at 2.99 Å, none at 3.99 Å, all of the Ti1–Ti2 pairs at 4.16 Å and all at 5.08 Å)", "energy_meV_per_magnetic_atom": -8.0}, {"order": "parallel spins", "energy_meV_per_magnetic_atom": 0}, {"order": "spins opposed in none of the Ti1–Ti1 pairs at 2.77 Å, none at 2.99 Å, all at 3.99 Å, half of the Ti1–Ti2 pairs at 4.16 Å and all at 5.08 Å", "energy_meV_per_magnetic_atom": 3.2}, {"order": "spins opposed in all of the Ti1–Ti1 pairs at 2.77 Å, none at 2.99 Å, all at 3.99 Å, half of the Ti1–Ti2 pairs at 4.16 Å and none at 5.08 Å (0.5 μB on Ti)", "energy_meV_per_magnetic_atom": 44}]}, "structure": {"cell": {"a": 6.761, "b": 2.778, "c": 9.039, "beta": 93.55}, "sites": [["Ti", "2m", 0.2143, 0, 0.5453], ["Ti", "2m", 0.3534, 0, 0.1056], ["Pd", "2n", 0.4419, 0.5, 0.3558], ["Zn", "1b", 0, 0.5, 0], ["Zn", "2n", 0.0646, 0.5, 0.2869], ["Zn", "2n", 0.2889, 0.5, 0.8339]], "relaxed_in": "r²SCAN", "starting_structure": "a calculated one from the Alexandria database"}, "ground_state": {"method": "r²SCAN", "program": "dft", "energy_above_hull_meV_per_atom": 97}, "notes_on_the_results": {"notes": ["By their coarse meshes of k-points, the list's energies can be several meV off.", "Spins are parallel out to 4.06 Å, and opposed in all of the Ti1–Ti2 pairs at 4.14 Å and in all at 4.17 Å.", "This is the lowest state found from 35 collinear starts. The list's distances and energies, per Ti, are from rougher runs with fewer k-points, on the structure relaxed from parallel spins. With the two compared states relaxed and with the full k-points, this state lies 8.5 meV per Ti below parallel spins. The list leaves out further states, from +4.4 up."]}}